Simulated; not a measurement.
{"formula": "Sr7Sn3O2", "space_group": "Cmmm", "property": "Bader charges", "method": {"name": "r²SCAN, with Bader's analysis of the density", "program": "our DFT code", "known_error": "In our tests on over 100 crystals, our DFT code's and VASP's mean charges of an element differed by 0.01 e in the median, and by about 0.3 e at most, in perchlorates, where our DFT code's match a calculation with all the electrons."}, "notes": ["Sites are numbered by element in the order of the structure's list, and are given only where an element's atoms differ by 0.05 e or more.", "A Bader charge is not an oxidation state: in a salt it's usually smaller, and in an alloy it also counts how the atoms share the space.", "Our own script averages the atoms' charges, and gives any maximum of the density on a bond between two like atoms of a non-metal or metalloid to those atoms.", "Electrons between the atoms, as in an electride, count as an atom's unless the density has a maximum there.", "The values leave out spin–orbit coupling."], "values": {"mean_charges_e": {"Sr": 1.33, "Sn": -2.06, "O": -1.56}, "charges_of_unlike_sites_e": {"Sn1": -2.4, "Sn2": -1.89}, "mean_basin_volumes_Å3": {"Sr": 20.6, "Sn": 54.1, "O": 16.9}}, "structure": {"cell": {"a": 5.206, "b": 25.895, "c": 5.052}, "sites": [["Sr", "2a", 0, 0, 0], ["Sr", "4i", 0, 0.2011, 0], ["Sr", "4i", 0, 0.3995, 0], ["Sr", "4j", 0, 0.0983, 0.5], ["Sn", "2c", 0.5, 0, 0.5], ["Sn", "4j", 0, 0.3074, 0.5], ["O", "4i", 0, 0.0994, 0]], "relaxed_in": "r²SCAN", "starting_structure": "a calculated one from the Alexandria database"}, "ground_state": {"method": "r²SCAN", "program": "our DFT code", "energy_above_hull_meV_per_atom": 99, "magnetic_order": "none"}, "run_times": {"this_property": ["Our DFT code, r²SCAN single point with Bader charges (12 atoms, 256 k-points): 14 s on 16 vCPUs (AMD EPYC)."]}}